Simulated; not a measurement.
{"formula": "CaZn2", "space_group": "Imma", "property": "relaxed structure and ground state", "method": {"name": "LAK", "program": "VASP 6.6.1", "in_general": "The crystal is relaxed with density functional theory in VASP, a plane-wave PAW code, using LAK, a meta-GGA functional, with spin. DFT starts from a learned potential's guess (PET-MAD or PET-OMat) where that lies near the starting structure, and from the starting structure too where the guess goes far. A few collinear magnetic orders are tried wherever a moment survives, and the relaxation keeps the starting symmetry unless such an order lowers it. All this is at 0 K, for perfectly ordered crystals, without zero-point energy, spin–orbit coupling, a Hubbard U or long-range dispersion forces. VASP gives the energies, forces and stresses, and our own optimiser moves the atoms and the cell, with the stress corrected for the finite cutoff."}, "values": {"volume_Å3_per_atom": 21.57, "density_g_per_cm3": 4.38, "formation_energy_eV_per_atom": -0.303, "band_gap_eV": 0.0, "magnetic_order": "none"}, "structure": {"cell": {"a": 4.599, "b": 7.396, "c": 7.611}, "sites": [["Ca", "4e", 0, 0.25, 0.0505], ["Zn", "8h", 0, 0.0621, 0.6635]], "relaxed_in": "LAK", "starting_structure": "a calculated one from the Materials Project", "before_relaxation": {"space_group": "Imma", "cell": {"a": 4.549, "b": 7.343, "c": 7.431}, "sites": [["Ca", "4e", 0, 0.25, 0.0527], ["Zn", "8h", 0, 0.0642, 0.6635]]}}, "notes_on_the_results": {"notes": ["Relaxed CaZn₂: space group Imma, 6 atoms in the primitive cell, 21.57 Å³ per atom, 4.38 g/cm³", "Neighbours: Ca has 12 Zn at 3.14 to 3.37 Å and 4 Ca (2 at 3.78 and 2 at 3.81 Å). Zn has 4 Zn (3 at 2.65 and 1 at 2.78 Å) and 6 Ca at 3.14 to 3.37 Å.", "Formation energy: −0.303 eV per atom, from fcc Ca (space group Fm-3m) and hcp Zn (space group P6_3/mmc).", "Magnetism: no moments. No lower state came from starting with parallel spins. The first, coarse run had moments, which died in the relaxation.", "Band gap (LAK): none, so it is a metal. The density of states at the Fermi level, averaged over about 0.1 eV, is 0.45 per eV per atom."]}, "run_times": {"this_calculation": ["VASP, LAK single point, 4 runs (6 atoms): from 1.9 min (180 k-points, light settings) to 4.6 min (180 k-points, spin-polarised, light settings) on 4 vCPUs (AMD EPYC), summing to 14 min.", "The learned potential PET-OMat, finite-difference Hessian to precondition DFT's relaxation, 2 runs (6 atoms): 8 s each on 4 vCPUs (Intel Xeon).", "VASP, LAK relaxation, 2 runs (6 atoms): 4.5 min (360 k-points, 4 steps) and 9.8 min (160 k-points, spin-polarised, 5 steps) on 16 vCPUs (Intel Xeon).", "VASP, LAK single point with band energies (6 atoms, 360 k-points, bands at 145 k-points): 3.4 min on 16 vCPUs (Intel Xeon).", "Together these used 5.7 vCPU-hours."]}}